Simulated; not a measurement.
{"formula": "Cs3AgS2", "space_group": "R-3c", "property": "band gap", "method": {"name": "HSE06, without phonons or spin–orbit coupling, but for the values that name the coupling", "program": "dft", "known_error": "In our tests on 80 compounds of Cu or Ag, HSE06 missed the measured gap by 0.35 eV on average, and was usually too narrow."}, "structure": {"cell": {"a": 9.363, "c": 18.76}, "sites": [["Cs", "18e", 0.2769, 0, 0.25], ["Ag", "6b", 0, 0, 0], ["S", "12c", 0, 0, 0.1246]], "relaxed_in": "r²SCAN+rVV10", "starting_structure": "a calculated one, made by putting other elements into a structure from the Materials Project or the Crystallography Open Database and relaxing it with the learned potential PET-OMat"}, "values": {"band_gap_eV": 3.11, "gap_type": "direct", "valence_top_at": "Γ", "conduction_bottom_at": "Γ", "least_direct_gap_eV": 3.11, "band_gap_with_spin_orbit_eV": 3.09}, "ground_state": {"method": "r²SCAN+rVV10", "program": "dft", "energy_above_hull_meV_per_atom": 0, "band_gap_eV": 2.46, "magnetic_order": "none"}, "notes_on_the_results": {"notes": ["The gap with spin–orbit coupling is HSE06's, less the 0.02 eV that the coupling takes from the gap in r²SCAN on this structure."]}, "run_times": {"this_property": ["HSE06 single point with band energies (12 atoms, 3×3×3 k-mesh, bands at 3 k-points): 28 s on 16 vCPUs (AMD EPYC).", "r²SCAN single point, 2 runs (12 atoms): 5 s (3×3×3 k-mesh) and 17 s (80 k-points) on 4 vCPUs.", "r²SCAN single point with band energies, 2 runs (12 atoms, 3×3×3 k-mesh): 11 s (bands at 3 k-points) and 33 s (bands at 35 k-points) on 4 vCPUs (Intel Xeon).", "r²SCAN+SOC single point with band energies (12 atoms, 3×3×3 k-mesh, with a search for the band edges over many further k-points): 18 s on 16 vCPUs (Intel Xeon).", "Together these used 17 vCPU-minutes.", "Of these, the runs added for a study of the band edges with spin–orbit coupling (methods run: r²SCAN, r²SCAN+SOC) used 9.2 vCPU-minutes.", "A calculation may also rest on runs that weren't added for it."]}}